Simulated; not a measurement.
{"formula": "Zr2VAgN", "space_group": "P4/mmm", "property": "plasma frequency and Fermi velocity", "method": {"name": "r²SCAN", "program": "The DFT code and BoltzTraP2 26.3.1", "known_error": "In our tests on 28 metals, its plasma frequencies missed the measured ones by 13% in the median and were mostly too high, most of all in the magnets Fe and FeSn, at 1.7 and 2.6 times the measured."}, "notes": ["BoltzTraP2 interpolated the bands from 135 irreducible k-points. The sums over the Fermi surface are at 300 K, without spin–orbit coupling. The plasma frequency is Drude's, unscreened. All electrons are taken to have one mean free path λ, which isn't calculated. Correlations that make electrons heavier are left out.", "These are the figures of the magnetic order that is given, and can change much with that order.", "The remaining notes are on the crystal's structure and ground state.", "r²SCAN can give a metal moments that are too large, or that the real one lacks, and can choose the wrong order."], "structure": {"cell": {"a": 4.489, "c": 4.008}, "sites": [["Zr", "2e", 0, 0.5, 0.5], ["V", "1a", 0, 0, 0], ["Ag", "1c", 0.5, 0.5, 0], ["N", "1b", 0, 0, 0.5]], "relaxed_in": "r²SCAN", "starting_structure": "a calculated one from the Alexandria database"}, "values": {"plasma_frequency_eV": 2.99, "rms_fermi_velocity_1e5_m_per_s": 3.24, "resistivity_times_mean_free_path_1e-16_ohm_m2": 19.1, "lowest_plasma_frequency_eV": 2.51, "highest_plasma_frequency_eV": 3.21, "resistivity_times_mean_free_path_along_best_axis_1e-16_ohm_m2": 17.6, "resistivity_times_mean_free_path_along_worst_axis_1e-16_ohm_m2": 23.1}, "ground_state": {"method": "r²SCAN", "program": "dft", "energy_above_hull_meV_per_atom": 56, "magnetic_order": "antiferromagnetic"}, "notes_on_the_results": {"notes": ["The plasma frequency is 3.21 eV in the ab plane and 2.51 along c, with a root mean square of 2.99. On their own k-mesh, these sums have 0.53 states per eV and atom at the Fermi level.", "The resistivity times λ is 17.6 × 10⁻¹⁶ Ω m² in the ab plane and 23.1 along c, with a harmonic mean of 19.1."]}, "run_times": {"this_property": ["r²SCAN single point with band energies, 3 runs (10 atoms, 512 k-points, spin-polarised): from 16 s (bands at 56 k-points) to 25 s (bands at 320 k-points) on 16 vCPUs (AMD EPYC), summing to 64 s.", "BoltzTraP2, band interpolation and Boltzmann transport, 2 runs (10 atoms, 16 bands): 3 s (56 irreducible k-points) and 4 s (135 irreducible k-points) on 4 vCPUs (Intel Xeon).", "Together these used 18 vCPU-minutes."]}}